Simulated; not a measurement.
{"formula": "Sc4Ni2Ir", "space_group": "R-3m", "property": "orbital make-up of the electronic states", "method": {"name": "r²SCAN, with Löwdin's projections of the states", "program": "our DFT code", "known_error": "In our tests on 61 crystals, our DFT code and VASP agreed within 0.05 eV on a centre and 1 point on a share nine times in ten, but another choice of orbitals often changes a share by 10 to 60% of itself, and typically moves a centre by 0.1 eV, or by 0.3 for an early metal's d and 0.7 for a metal's p."}, "notes": ["Our DFT code projects the states on free atoms' orbitals, made orthogonal by Löwdin's method, and our own script averages over energy, so counts and shares are approximate.", "A shell's centre is the mean energy of the middle 80% of its filled states, over all its element's atoms, and its marks are the means around their 10% and 90% points. Its count includes its share of the bonds, so a formally empty shell has one too.", "Energies are from the Fermi level, and states are counted down to −12 eV, or −17 for Sc 3d. A shell may have gaps between its marks, so its centre is a mean and needn't be a level. Weight in a distant band can pull a mark far out, and the centre too.", "Densities of states are of both spins, and are converged to about 5%, except beside narrow peaks and in dips. Those at the Fermi level are averaged over about 0.1 eV, so beside a steep edge they take in its tail.", "The rest of the states lies in shells that aren't named, such as most elements' outer s, or in no orbital, as between the atoms. Most metals' empty p shells aren't projected on, so their neighbours' counts and shares take in part of that weight.", "The d shell of Sc is wide enough to take in part of the neighbours' states, so its weight in the filled states and at the Fermi level can be too high.", "These states are calculated without spin–orbit coupling, which would split Ir 5d."], "values": {"filled_shells": {"Sc 3d": {"electrons_per_atom": 1.9, "centre_eV": -2.02, "lower_mark_eV": -4.0, "upper_mark_eV": -0.4}, "Ni 3d": {"electrons_per_atom": 8.9, "centre_eV": -2.08, "lower_mark_eV": -2.9, "upper_mark_eV": -1.5}, "Ir 5d": {"electrons_per_atom": 8.1, "centre_eV": -3.08, "lower_mark_eV": -4.1, "upper_mark_eV": -1.6}}, "states_at_the_fermi_level_per_eV_per_atom": 0.42, "mean_states_per_eV_per_atom_in_ranges_from_the_fermi_level": {"−1.5 to 0 eV": 0.6, "−0.3 to 0 eV": 0.51, "0 to 0.3 eV": 0.41, "0 to 1.5 eV": 0.82}, "shares_at_the_fermi_level_percent": {"Sc 3d": 50, "Ni 3d": 14, "Ir 5d": 3, "the rest": 33}, "states_at_the_fermi_level_per_eV_per_atom_of_its_element": {"Sc 3d": 0.37, "Ni 3d": 0.2, "Ir 5d": 0.083}}, "structure": {"cell": {"a": 4.456, "c": 21.768}, "sites": [["Sc", "6c", 0, 0, 0.1262], ["Sc", "6c", 0, 0, 0.3782], ["Ni", "6c", 0, 0, 0.2537], ["Ir", "3a", 0, 0, 0]], "relaxed_in": "r²SCAN", "starting_structure": "a calculated one from the Alexandria database"}, "ground_state": {"method": "r²SCAN", "program": "our DFT code", "energy_above_hull_meV_per_atom": 46, "magnetic_order": "none"}, "notes_on_the_results": {"notes": ["Within 1.5 eV of the Fermi level the density of states, per eV and atom and averaged over about 0.1 eV, is highest (1.51) at the lower end of that range. Within 1.5 eV of the Fermi level it is lowest (0.40) at +0.10 eV."]}, "run_times": {"this_property": ["Our DFT code, r²SCAN single point with density of states (7 atoms, 9×9×9 k-mesh, 17×17×17 k-mesh for the density of states): 25 s on 16 vCPUs (Intel Xeon)."]}}